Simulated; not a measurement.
{"formula": "LaS", "space_group": "Fm-3m", "property": "the elastic constants, and the bulk, shear and Young's moduli, in a hybrid", "method": {"name": "small strains in a hybrid, starting from the crystal as relaxed in PBE0", "program": "dft", "run_in": "PBE0", "as_run": ["The DFT code strained the relaxed crystal in PBE0. Its stresses are corrected for a coarse k-mesh by runs of r²SCAN. r²SCAN has next to no gap there, so that correction is rough. With unscreened exchange a metal's shear constants may be further off."], "in_general": "The crystal is strained slightly along each independent direction, in the hybrid that relaxed it and its own magnetic order. Each cell's atoms are relaxed on a coarse k-mesh, and r²SCAN's change of stress on a fine one corrects for that, except in a magnetic or correlated insulator, or where a strain nearly closes r²SCAN's gap. The moduli are Hill's means at 0 K. The DFT code relaxes the crystal and each strained cell's atoms, and gives the stresses. Our own scripts combine them and fit the constants."}, "caution": "Some of these results are doubtful; see the notes after them.", "structure": {"cell": {"a": 5.859}, "sites": [["La", "4a", 0, 0, 0], ["S", "4b", 0.5, 0.5, 0.5]], "relaxed_in": "PBE0", "starting_structure": "a measured one from the Crystallography Open Database"}, "values": {"bulk_modulus_in_GPa": 88, "shear_modulus_in_GPa": 42, "Young's_modulus_in_GPa": 109}, "notes_on_the_results": {"notes": ["The DFT code strained the relaxed crystal in PBE0. Its stresses are corrected for a coarse k-mesh by runs of r²SCAN. r²SCAN has next to no gap there, so that correction is rough. With unscreened exchange a metal's shear constants may be further off.", "Elastic constants in GPa (atoms relaxed under strains of about 2%): C₁₁ = 204, C₁₂ = 29.6, C₄₄ = 24.6.", "A polycrystal, by Hill's mean: bulk modulus 87.8 GPa, shear modulus 42.1 GPa, Young's modulus 109 GPa, Poisson's ratio 0.29. The crystal is so anisotropic that the mean is only a rough guide, since Reuss's and Voigt's bounds put the shear modulus between 34.5 and 49.7 GPa.", "With 1,331 k-points on the coarse mesh in place of 1,024, the bulk and shear moduli are 87.8 and 44.1 GPa, and single strains' stiffnesses move by up to 8%.", "Held at the hybrid's lattice and not its own, and with its atoms relaxed, r²SCAN gives a bulk modulus of 90.3 GPa and a shear modulus of 42.4 GPa."], "on_the_method": {"caveats": ["With 1,331 k-points on the coarse mesh in place of 1,024, the bulk and shear moduli are 87.8 and 44.1 GPa, and single strains' stiffnesses move by up to 8%."]}}, "run_times": {"this_calculation": ["r²SCAN relaxation in a fixed cell for the elastic constants (2 atoms, 20×20×20 k-mesh, 1 step): 5 s on 4 vCPUs (AMD EPYC).", "r²SCAN relaxation in a fixed cell for the elastic constants, 2 runs (2 atoms, 20×20×20 k-mesh, 1 step): 7 to 9 s each on 16 vCPUs (AMD EPYC).", "PBE0 relaxation in a fixed cell for the elastic constants, 2 runs (2 atoms, 1,024 k-points, 1 step): 56 to 57 s each on 16 vCPUs (AMD EPYC).", "r²SCAN single point for the elastic constants, 6 runs (2 atoms): from 2 s (1,024 k-points) to 24 s (20×20×20 k-mesh) on 4 vCPUs, summing to 55 s.", "PBE0 single point for the elastic constants, 2 runs (2 atoms, 11×11×11 k-mesh): 80 s to 2.1 min each on 16 vCPUs (Intel Xeon).", "Together these used 94 vCPU-minutes."]}}